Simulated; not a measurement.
{"formula": "Ce2BiH3", "space_group": "C2/m", "property": "electric field gradients and quadrupole couplings", "method": {"name": "r²SCAN", "program": "dft", "known_error": "In our tests on 74 crystals, none a known magnet or with a U, 83 quadrupole couplings lay typically 10% from the measured ones, but small ones can be far off, and in four salts with nearly degenerate d orbitals Fe's Mössbauer splittings were mostly 1.6 to 3 times too large."}, "notes": ["The gradients are for atoms at rest. Vzz is the tensor's principal value of largest size. A coupling is the size of eQVzz/h, for the isotope's tabulated quadrupole moment Q (Stone, IAEA, INDC(NDS)-0833, 2021, and for Bi arXiv:2503.19488). A site's number counts its element's sites in the structure's order. The gradients are calculated with harder PAW data than usual, which can change the gradients at elements other than Bi by about a tenth.", "Spin–orbit coupling is left out, which can move the gradients at and beside Ce and Bi. In our tests it moved some heavy elements' by next to nothing, and Bi's in Bi₂Se₃ by over half.", "The gradients are those of the magnetic state, whose order, uneven filling of the orbitals or slight distortion can give a site a gradient or an asymmetry that the structure's symmetry forbids. Where it makes a site's atoms differ, the largest is given. An NQR line leaves out the hyperfine field of that order, which would split it.", "Our tests had no ²H.", "The remaining notes are on the crystal's structure and ground state.", "r²SCAN leaves the 4f electron of trivalent Ce at the Fermi level, which can make an insulator a metal. A partly filled 4f shell has several states in r²SCAN, and a calculation can end in one that is up to 0.1 eV per atom above the lowest.", "The ground state leaves out spin–orbit coupling, which may narrow or close its gap.", "Beside the open 4f shell of trivalent Ce, Eu or Yb, the gap in r²SCAN usually opens at the 4f levels, and was 4 to 8 times too narrow in our tests on five oxides.", "r²SCAN can choose the wrong magnetic order, or give one to a crystal that really has none."], "values": {"sites": {"Ce1": {"Vzz_1e21_V_per_m2": null}, "Ce2": {"Vzz_1e21_V_per_m2": null}, "Bi": {"Vzz_1e21_V_per_m2": 12.9, "asymmetry": 0.16, "Vzz_axis": "towards a neighbouring H", "isotope": "209Bi", "quadrupole_coupling_size_MHz": 132, "highest_NQR_line_MHz": 21.9}, "H1": {"Vzz_1e21_V_per_m2": 0.112, "asymmetry": 0.36, "isotope": "2H", "quadrupole_coupling_size_MHz": 0.0077, "highest_NQR_line_MHz": 0.0065}, "H2": {"Vzz_1e21_V_per_m2": 0.128, "asymmetry": 0.06, "isotope": "2H", "quadrupole_coupling_size_MHz": 0.0088, "highest_NQR_line_MHz": 0.0068}, "H3": {"Vzz_1e21_V_per_m2": -0.42, "asymmetry": 0.24, "isotope": "2H", "quadrupole_coupling_size_MHz": 0.029, "highest_NQR_line_MHz": 0.024}}}, "structure": {"cell": {"a": 15.786, "b": 4.146, "c": 7.454, "beta": 114.79}, "sites": [["Ce", "4i", 0.0266, 0, 0.2632], ["Ce", "4i", 0.3005, 0, 0.3256], ["Bi", "4i", 0.3651, 0, 0.9476], ["H", "4i", 0.0944, 0, 0.6188], ["H", "4i", 0.1914, 0, 0.4728], ["H", "4i", 0.4425, 0, 0.5918]], "relaxed_in": "r²SCAN", "starting_structure": "a calculated one from the Open Quantum Materials Database"}, "ground_state": {"method": "r²SCAN", "program": "dft", "energy_above_hull_meV_per_atom": 22, "magnetic_order": "ferromagnetic"}, "notes_on_the_results": {"notes": ["In 10²¹ V/m², Vzz comes out as −2.21 (asymmetry 0.37) at Ce1 and −4.79 (asymmetry 0.41) at Ce2. That isn't given as a value, since the f shell may be partly filled, and this calculation can't be relied on for which of its orbitals are filled.", "By Löwdin's projections, Bi's p orbital along the axis of Vzz holds 1.24 electrons, and the two across it 1.26 each on average. These counts move charge from anions to cations, so they compare only between sites with like neighbours, and to about 0.03 electron. In our tests an imbalance of under 0.2 electron followed the gradient poorly."]}, "run_times": {"this_property": ["r²SCAN single point with electric field gradients (12 atoms, 450 k-points, spin-polarised, 800 eV cutoff): 4.3 min on 16 vCPUs (AMD EPYC).", "r²SCAN single point (12 atoms, 450 k-points, spin-polarised): 11 min on 16 vCPUs (AMD EPYC).", "Together these used 4.0 vCPU-hours."]}}